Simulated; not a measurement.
{"formula": "KCrP2Se3S4", "space_group": "C2", "property": "band gap", "method": {"name": "HSE06, without phonons or spin–orbit coupling", "program": "dft", "known_error": "In our tests on 44 magnetic insulators of 3d metals, HSE06 missed the measured gap, mostly an edge of absorption, by 0.7 eV on average, and was usually too wide."}, "notes": ["Whether the gap is direct is judged in the zone of the magnetic cell, which is twice as large as the crystal's primitive cell and folds its bands.", "HSE06 can open a false gap in a magnetic chalcogenide, pnictide or intermetallic compound of V, Cr, Fe, Co or Ni that is really a metal, or make a real gap far too wide: in one of our tests three times the measured one.", "Excitations within a partly filled d shell can absorb light far below this gap.", "The remaining notes are on the crystal's structure and ground state.", "r²SCAN+rVV10 can choose the wrong magnetic order, or give one to a crystal that really has none."], "structure": {"cell": {"a": 8.846, "b": 9.703, "c": 6.462, "beta": 95.63}, "sites": [["K", "2a", 0, 0, 0], ["Cr", "2b", 0, 0.3693, 0.5], ["P", "4c", 0.2041, 0.7114, 0.5812], ["Se", "2b", 0, 0.8538, 0.5], ["Se", "4c", 0.1601, 0.3427, 0.1975], ["S", "4c", 0.1459, 0.5359, 0.7196], ["S", "4c", 0.1719, 0.1975, 0.6648]], "relaxed_in": "r²SCAN+rVV10", "starting_structure": "a calculated one from the Open Quantum Materials Database"}, "values": {"band_gap_eV": 2.69, "gap_type": "indirect", "least_direct_gap_eV": 2.72}, "ground_state": {"method": "r²SCAN+rVV10", "program": "dft", "energy_above_hull_meV_per_atom": 5, "band_gap_eV": 1.89, "magnetic_order": "antiferromagnetic"}, "run_times": {"this_property": ["HSE06 single point with band energies (22 atoms, 16 k-points, bands at 5 k-points, spin-polarised): 70 s on 32 vCPUs (Intel Xeon)."]}}